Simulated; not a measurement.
{"formula": "BP", "space_group": "P6_3mc", "property": "band gap's change with temperature", "method": {"name": "the non-adiabatic theory of Allen, Heine and Cardona, with r²SCAN's electrons and harmonic phonons from displaced atoms in a supercell, and a learned potential's thermal expansion", "program": "VASP 6.6.1, with our DFT code for the Born charges, the electronic permittivity and the expansion's effect on the gap; UPET 0.3.1 for the learned potentials; phonopy 4.13.0 to test the phonons; and our own scripts for the force constants, the longest polar waves, Fröhlich's estimate and the expansion", "known_error": "In our tests on tetrahedral group IV, III–V and II–VI semiconductors, 12 slopes near 300 K were typically 12% off measurement, mostly too gentle, and 15 zero-point shifts 40% off (most against the values in Miglio et al., arXiv:2011.12765), mostly too large in size, but other crystals may err far more: in LiH the method missed nearly all of the gap's measured fall from 0 to 300 K."}, "notes": ["Each shift, and each change of the cell, is from the static crystal, whose atoms are at rest. A band edge's shift is positive upward in energy. The edges' wave vectors are the ground state's, and a real or warm crystal may order its valleys otherwise. Excitons, spin–orbit coupling and the phonons' anharmonicity are left out.", "The thermal expansion is by the quasi-harmonic approximation to first order, in the learned potential PET-OMAD, on a structure that the potential relaxed and DFT didn't. Its strains are put on the cell that is given, and DFT gives their effect on the gap.", "Such potentials' expansions are typically 10 to 20% off measurement, and sometimes far more, and they often err on which axis expands more.", "The phonons were calculated in one supercell, of 72 atoms and with one wave vector for its electrons, and interpolated to a mesh of 36×36×22, with a correction for longer polar waves.", "Fröhlich's binding, αħω, is what the field of the polar phonons alone would give a carrier at its band edge, and is only for comparison. Its mass is the square of the mean of √m over directions and over the edge's bands, a polar phonon's energy from the edge.", "The gap at 300 K is the ground state's gap plus the shift, so it has that gap's error.", "The remaining notes are on the crystal's structure and ground state.", "A real form can lie above another if it is made at high pressure or temperature. DFT can also misrank two forms, as r²SCAN puts rutile above anatase, and hcp Co above bcc.", "The gap in r²SCAN is typically 20 to 30% too narrow, by our tests."], "structure": {"cell": {"a": 3.191, "c": 5.295}, "sites": [["B", "2b", "1/3", "2/3", 0], ["P", "2b", "1/3", "2/3", 0.3742]], "relaxed_in": "r²SCAN", "starting_structure": "a calculated one from the Materials Project"}, "values": {"slope_at_300_K_meV_per_K": -0.09, "zero_point_shift_meV": -68, "shift_at_300_K_meV": -79, "change_from_0_to_300_K_meV": -11, "band_gap_at_300_K_in_r²SCAN_eV": 1.12, "by_vibrations_at_a_fixed_lattice": {"slope_at_300_K_meV_per_K": -0.11, "zero_point_shift_meV": -104, "shift_at_300_K_meV": -117}, "by_thermal_expansion": {"slope_at_300_K_meV_per_K": 0.03, "zero_point_shift_meV": 36, "shift_at_300_K_meV": 38}, "valence_edge_at_a_fixed_lattice": {"at": "Γ", "slope_at_300_K_meV_per_K": 0.04, "zero_point_shift_meV": 45, "shift_at_300_K_meV": 51}, "conduction_edge_at_a_fixed_lattice": {"at": "K", "slope_at_300_K_meV_per_K": -0.07, "zero_point_shift_meV": -58, "shift_at_300_K_meV": -66}, "frohlich_coupling": {"hole": 0.009, "electron": 0.0085}, "frohlich_binding_meV": {"hole": 1, "electron": 1}, "frohlich_mass_m_e": {"hole": 0.39, "electron": 0.35}, "mean_electronic_permittivity": 8.7, "mean_static_permittivity": 8.8, "mean_polar_phonon_meV": 101, "mean_phonon_meV": 68, "rms_displacement_along_one_axis_pm": {"B": {"0 K": 5.1, "300 K": 6.0}, "P": {"0 K": 3.9, "300 K": 5.2}}, "volume_change_in_a_learned_potential_percent": {"0 K": 0.88, "300 K": 0.98}, "axes_change_at_300_K_in_a_learned_potential_percent": {"a": 0.27, "c": 0.44}}, "measured": ["Measured on BP (adamantine, F-43m): band gap 2.0 eV (300 K).", "Measured on BP (F-43m): band gap 2.0 eV (300 K).", "Measured on BP (phase not stated): band gap 2.1 eV (indirect, approximate).", "Measured on BP (zincblende, F-43m): electronic permittivity 8.6.", "Measured on BP (F-43m): electronic permittivity 7.8 (300 K).", "Measured on BP (zinc-blende, F-43m): electronic permittivity 8.2.", "Measured on BP (phase not stated): static permittivity 11 (zero frequency).", "Measured on BP (F-43m): static permittivity 11."], "ground_state": {"method": "r²SCAN", "program": "our DFT code", "energy_above_hull_meV_per_atom": 14, "band_gap_eV": 1.2, "magnetic_order": "none"}, "notes_on_the_results": {"notes": ["A second learned potential, PET-MAD, gives its own expansion, likewise of a structure that it relaxed, which moves the gap by +42 meV at 0 K and +46 meV at 300 K, with a slope of +0.043 meV/K.", "Halving that mesh moves the shifts at 0 and 300 K by 0 and 0 meV, and the slope by 0.00 meV/K.", "In VASP's runs for the vibrations, the gap between the wave vectors of the ground state's edges is 1.22 eV before any shift.", "The remaining notes are on the crystal's structure and ground state.", "The crystal lies 14 meV per atom above another structure of this formula, a measured one (COD 1541726) in space group F-43m."]}, "run_times": {"this_property": ["Our DFT code, r²SCAN single point, 8 runs (4 atoms): from 3 s (405 k-points) to 6 s (1,008 k-points) on 4 vCPUs, summing to 31 s.", "Our DFT code, r²SCAN DFPT permittivity and Born charges with their ground state (4 atoms, 405 k-points, 600-point k-mesh for the field's response in a reduced basis): 44 s on 4 vCPUs (Intel Xeon).", "The learned potential PET-OMAD, relaxation, and quasi-harmonic phonons in supercells (4-atom unit cell): 24 s on 4 vCPUs (Intel Xeon).", "Our DFT code, r²SCAN single point with band energies, 9 runs (4 atoms, 245 k-points): from 2 s (bands at 61 k-points) to 3 s (bands at 62 k-points) on 4 vCPUs, summing to 22 s.", "The learned potential PET-MAD, relaxation, and quasi-harmonic phonons in supercells (4-atom unit cell): 50 s on 4 vCPUs (AMD EPYC)."]}}